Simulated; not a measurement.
{"formula": "Ta2V3Ir", "space_group": "P6_3/mmc", "property": "Mössbauer parameters", "of": {"nucleus": "193Ir"}, "method": {"name": "r²SCAN", "program": "dft", "known_error": "These runs use's own PAW data, which differ from the ground state's."}, "notes": ["Spin–orbit coupling is left out, which can move the gradients at and beside Ta and Ir. In our tests it moved some heavy elements' by next to nothing, and Bi's in Bi₂Se₃ by over half."], "structure": {"cell": {"a": 4.989, "c": 8.375}, "sites": [["Ta", "4f", "1/3", "2/3", 0.0572], ["V", "6h", 0.828, 0.656, 0.25], ["Ir", "2a", 0, 0, 0]], "relaxed_in": "r²SCAN", "starting_structure": "a guess, made by putting other elements into another crystal's structure, and relaxing or resizing it with learned potentials"}, "values": {"sites": {"Ir": {"isomer_shift_mm_per_s": 2.16, "quadrupole_splitting_mm_per_s": -2.24, "Vzz_1e21_V_per_m2": -14.5, "asymmetry": 0, "Vzz_axis": "along c"}}}, "ground_state": {"method": "r²SCAN", "program": "dft", "energy_above_hull_meV_per_atom": 0, "magnetic_order": "none"}, "notes_on_the_results": {"notes": ["The parameters are for atoms at rest. Velocities are for the γ ray of 73 keV. The splitting has the sign of eQVzz, for the ground level's tabulated quadrupole moment Q of +751 mb (Stone, IAEA, INDC(NDS)-0833, 2021).", "By Löwdin's projections in the DFT code, Ir's d orbitals hold 7.84 electrons, and dxy + dx²−y² − (dxz + dyz)/2 − dz² is −0.07, with z along the axis of Vzz. These counts move charge from anions to cations, so they compare only between sites with like neighbours, and to about 0.03 electron. A positive imbalance makes Vzz more positive, but uneven p orbitals, which aren't counted, often outweigh it.", "The isomer shift is against Ir metal, from the density at the nucleus by a straight line that is fitted to the measured shifts of 7 sites. So few sites make the known error itself unsure, and five of them are complex ions, which we calculated in salts of our own choice."]}, "run_times": {"this_property": ["r²SCAN single point with electric field gradients (12 atoms, 1,352 k-points): 32 s on 4 vCPUs (Intel Xeon).", "r²SCAN single point with electric field gradients on a coarser k-mesh as a check (12 atoms, 600 k-points): 55 s on 4 vCPUs (Intel Xeon).", "r²SCAN single point (12 atoms, 600 k-points): 27 s on 4 vCPUs (AMD EPYC).", "Together these used 7.6 vCPU-minutes."]}}